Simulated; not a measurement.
{"formula": "Gd7Ti8O26", "space_group": "P1", "property": "band gap", "method": {"name": "HSE06, without phonons or spin–orbit coupling", "program": "dft", "known_error": "In our tests on 44 magnetic insulators of 3d metals, HSE06 missed the measured gap, mostly an edge of absorption, by 0.7 eV on average, and was usually too wide."}, "notes": ["HSE06's band edges were sought on its k-mesh, at points where the ground state's bands lie at or near their edges, and where its own levels pointed to a narrower gap. So a place that symmetry doesn't fix is usually taken from those bands, and is only rough.", "HSE06 can hold up moments and open a false gap in a compound that is really a metal, as many with one d electron or a mixed valence are.", "HSE06 with spin–orbit coupling isn't set up here for magnets.", "Coordinates of k are in the reciprocal axes of the conventional cell.", "The remaining notes are on the crystal's structure and ground state.", "r²SCAN+U can choose the wrong magnetic order, or give one to a crystal that really has none."], "caution": "The crystal's structure or ground state is in some doubt; see the notes after the results.", "values": {"band_gap_eV": 2.09, "gap_type": "direct", "valence_top_at": "near k = (0.28, 0, 0.16)", "conduction_bottom_at": "near k = (0.28, 0, 0.16)", "least_direct_gap_eV": 2.09, "band_gap_with_spin_orbit_eV": null, "sizes_of_the_largest_moments_within_atomic_spheres_μB": {"Gd": 6.85, "Ti": 0.6}}, "structure": {"cell": {"a": 7.191, "b": 7.257, "c": 10.25, "alpha": 89.46, "beta": 88.88, "gamma": 89.79}, "sites": [["Gd", "1a", 0, 0, 0], ["Gd", "1a", -0.01, 0.5085, 0.0003], ["Gd", "1a", 0.2204, 0.7599, 0.2679], ["Gd", "1a", 0.2523, 0.2314, 0.7361], ["Gd", "1a", 0.502, 0.5254, 0.5028], ["Gd", "1a", 0.5337, 0.0123, 0.4724], ["Gd", "1a", 0.762, 0.2563, 0.7324], ["Ti", "1a", 0.0127, 0.0138, 0.4963], ["Ti", "1a", 0.0336, 0.5167, 0.519], ["Ti", "1a", 0.2585, 0.7704, 0.756], ["Ti", "1a", 0.2606, 0.2604, 0.2432], ["Ti", "1a", 0.4993, 0.0238, 0.9956], ["Ti", "1a", 0.5064, 0.4722, 0.982], ["Ti", "1a", 0.7493, 0.7701, 0.7474], ["Ti", "1a", 0.751, 0.229, 0.2215], ["O", "1a", 0.0024, 0.2583, 0.8686], ["O", "1a", 0.0036, 0.7472, 0.8107], ["O", "1a", 0.0081, 0.2537, 0.1614], ["O", "1a", 0.0166, 0.7525, 0.1141], ["O", "1a", 0.0171, 0.7595, 0.4421], ["O", "1a", 0.0169, 0.2606, 0.5824], ["O", "1a", 0.1809, 0.4519, 0.3701], ["O", "1a", 0.2121, 0.0611, 0.3723], ["O", "1a", 0.2097, 0.9608, 0.6237], ["O", "1a", 0.2241, 0.5492, 0.629], ["O", "1a", 0.2888, 0.966, 0.8728], ["O", "1a", 0.3082, 0.0395, 0.1279], ["O", "1a", 0.3173, 0.4584, 0.1225], ["O", "1a", 0.3157, 0.5828, 0.8847], ["O", "1a", 0.4899, 0.7541, 0.3687], ["O", "1a", 0.4988, 0.2551, 0.8935], ["O", "1a", 0.5073, 0.2522, 0.6104], ["O", "1a", 0.5087, 0.7586, 0.6693], ["O", "1a", 0.5129, 0.2699, 0.3184], ["O", "1a", 0.7107, 0.9563, 0.8696], ["O", "1a", 0.7061, 0.0389, 0.118], ["O", "1a", 0.7012, 0.4356, 0.1082], ["O", "1a", 0.7041, 0.5587, 0.868], ["O", "1a", 0.7939, 0.542, 0.601], ["O", "1a", 0.8024, 0.9643, 0.6182], ["O", "1a", 0.8225, 0.1113, 0.3809]], "relaxed_in": "r²SCAN+U (U = 1.4 eV on Ti)", "starting_structure": "a calculated one from the Materials Project"}, "ground_state": {"method": "r²SCAN+U", "program": "dft", "energy_above_hull_meV_per_atom": 74, "band_gap_eV": 1.32, "magnetic_order": "ferrimagnetic", "kind_of_order_is_decided_in_this_method": false}, "notes_on_the_results": {"notes": ["Both edges belong to the majority spin.", "The valence bands are as high at the zone-boundary point k = (0.5, 0, 0.5), to within 0.01 eV.", "The remaining notes are on the crystal's structure and ground state.", "The magnetic order is undecided, since the lowest states are too close to rank with confidence."]}, "run_times": {"this_property": ["HSE06 single point with band energies (41 atoms, 18 k-points, bands at 9 k-points, spin-polarised): 4.7 min on 32 vCPUs (AMD EPYC)."]}}